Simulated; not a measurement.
{"formula": "ZnCrRhO4", "space_group": "Imma", "property": "a calculation that gave no result", "of": {"calculation": "magnetocrystalline anisotropy", "settings": {"functional": "r2SCAN", "self-consistent": false}}, "method": {"name": "magnetocrystalline anisotropy, for the crystal as relaxed in r²SCAN+U (U = 1 eV on Cr)", "program": "dft"}, "notes": ["The remaining notes are on the crystal's structure and ground state.", "In our tests on oxides, the gap in r²SCAN with a U missed measured ones by 0.5 eV on average, and was about as often too wide as too narrow.", "r²SCAN+U can choose the wrong magnetic order, or give one to a crystal that really has none."], "structure": {"cell": {"a": 5.887, "b": 6.036, "c": 8.395}, "sites": [["Zn", "4e", 0, 0.25, 0.6299], ["Cr", "4c", 0.25, 0.25, 0.25], ["Rh", "4a", 0, 0, 0], ["O", "8h", 0, 0.0254, 0.2444], ["O", "8i", 0.2333, 0.25, 0.013]], "relaxed_in": "r²SCAN+U (U = 1 eV on Cr)", "starting_structure": "a calculated one from the Alexandria database"}, "ground_state": {"method": "r²SCAN+U", "program": "dft", "energy_above_hull_meV_per_atom": 0, "magnetic_order": "antiferromagnetic"}, "notes_on_the_results": {"notes": ["The anisotropy is not settled, since spin–orbit coupling cants the spins or mixes the levels too strongly for second variation to hold. Second variation gives K = 0.071 MJ/m³, which isn't given as a value. Spin–orbit coupling is added to the collinear state by second variation. In r²SCAN the spin moments within atomic spheres are Cr ±2.42 μB. This calculation leaves out the U, so its moments and gap differ from the ground state's. Without spin–orbit coupling, and on a rough k-mesh, the gap is about 1.5 eV. The finest k-mesh has 256 points, with 165 empty bands and a smearing of 0.05 eV."]}, "run_times": {"this_calculation": ["r²SCAN single point with force-theorem magnetic anisotropy, 2 runs (28 atoms, 32 k-points, spin-polarised): 49 s and 2.3 min (256-point k-mesh for the non-self-consistent bands) on 16 vCPUs (AMD EPYC).", "pymatgen, Ewald sums of magnetic dipoles: 1 s on 4 vCPUs (AMD EPYC).", "Together these used 50 vCPU-minutes."]}}